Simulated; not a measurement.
{"formula": "NaTlReBr6", "space_group": "P-31c", "property": "effective masses", "method": {"name": "r²SCAN+rVV10 without spin–orbit coupling or phonons, as the bare bands' conductivity masses, averaged over each edge's carriers at 300 K", "program": "The DFT code and BoltzTraP2 26.3.1"}, "notes": ["A carrier's mass is the harmonic mean over directions.", "The distance to the next band is the least at one k-point, among the states within 0.1 eV of the edge.", "The masses are averaged over magnetic domains.", "Spin–orbit coupling on its heavy atoms can change the masses markedly.", "The moments are held in their order, which a real crystal may have lost at 300 K. Another order, even of nearly the same energy, can halve or double a heavy mass.", "The remaining notes are on the crystal's structure and ground state.", "Without a U, the gap in r²SCAN+rVV10 of a compound with moments on an open d shell can be several times too narrow.", "With spin–orbit coupling a gap in r²SCAN+rVV10 is usually too narrow, so it needn't be nearer the real one than the gap without.", "The magnetic orders were compared without spin–orbit coupling, which is strong on Re, and can change which is lowest.", "r²SCAN+rVV10 can choose the wrong magnetic order, or give one to a crystal that really has none."], "caution": "Some of these results are doubtful; see the notes after them.", "structure": {"cell": {"a": 7.202, "c": 13.055}, "sites": [["Na", "2c", "1/3", "2/3", 0.25], ["Tl", "2b", 0, 0, 0], ["Re", "2d", "2/3", "1/3", 0.25], ["Br", "12i", 0.0416, 0.3913, 0.6371]], "relaxed_in": "r²SCAN+rVV10", "starting_structure": "a calculated one from the Alexandria database"}, "values": {"electron_mass_mₑ": 5.2, "electron_masses_by_direction_mₑ": {"in the ab plane": 4.9, "along c": 5.9}, "electron_density_of_states_mass_mₑ": 5.1, "effective_density_of_conduction_states_at_300_K_per_cm3": 2.9e+20, "distance_to_the_next_conduction_band_of_its_spin_eV": 0.0, "hole_mass_mₑ": 2.7, "hole_masses_by_direction_mₑ": {"in the ab plane": 3.2, "along c": 2.0}, "hole_density_of_states_mass_mₑ": 3.4, "effective_density_of_valence_states_at_300_K_per_cm3": 1.6e+20, "distance_to_the_next_valence_band_of_its_spin_eV": 0.0}, "ground_state": {"method": "r²SCAN+rVV10", "program": "dft", "energy_above_hull_meV_per_atom": 60, "magnetic_order": "antiferromagnetic"}, "notes_on_the_results": {"notes": ["HSE06 puts a band edge in another valley, so the masses may differ from these.", "The magnetic cell is twice as large as the crystal's primitive cell. That folds the bands, so the next band can be the same one, brought from another wavevector.", "The remaining notes are on the crystal's structure and ground state.", "The ground state's band edges weren't searched for again with spin–orbit coupling, so its gap with that may be too wide."], "on_the_method": {"known_error": "We have no test on magnets or on bands as narrow as its electrons', whose masses depend strongly on the functional, and whose real carriers often hop as small polarons."}}, "run_times": {"this_property": ["r²SCAN+rVV10 single point with band energies, 9 runs (36 atoms, 54 k-points, spin-polarised): from 19 s (bands at 1 k-point) to 6.6 min (bands at 259 k-points) on 16 vCPUs, summing to 33 min.", "BoltzTraP2, band interpolation and Boltzmann transport (36 atoms, 26 bands, 440 irreducible k-points): 19 s on 4 vCPUs (AMD EPYC).", "Together these used 8.8 vCPU-hours."]}}